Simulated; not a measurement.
{"formula": "MgFe2NbO6", "space_group": "P1", "property": "effective masses", "method": {"name": "r²SCAN+U without spin–orbit coupling or phonons, as the bare bands' conductivity masses, averaged over each edge's carriers at 300 K", "program": "The DFT code and BoltzTraP2 26.3.1"}, "notes": ["A carrier's mass is the harmonic mean over directions.", "The distance to the next band is the least at one k-point, among the states within 0.1 eV of the edge.", "A density-of-states mass is that of one band with both spins which would hold as many carriers.", "The moments are held in their order, which a real crystal may have lost at 300 K. Another order, even of nearly the same energy, can halve or double a heavy mass.", "Values are capped at 50 mₑ. A heavier mass is only rough, and the interpolation's noise can make it far too light.", "These masses can depend strongly on the U, and with the same U two codes differed by a quarter in one of our tests. Real carriers in such a crystal may hop as small polarons, which are left out.", "Coordinates of k are in the reciprocal axes of the conventional cell.", "The remaining notes are on the crystal's structure and ground state.", "In our tests on oxides, the gap in r²SCAN with a U missed measured ones by 0.5 eV on average, and was about as often too wide as too narrow.", "r²SCAN+U can choose the wrong magnetic order, or give one to a crystal that really has none."], "caution": "Some of these results are doubtful; see the notes after them.", "structure": {"cell": {"a": 5.148, "b": 5.159, "c": 5.521, "alpha": 91.02, "beta": 116.83, "gamma": 119.56}, "sites": [["Mg", "1a", 0, 0, 0], ["Fe", "1a", 0.4166, 0.7044, 0.1252], ["Fe", "1a", 0.4265, 0.2108, 0.6398], ["Nb", "1a", 0.0009, 0.4987, 0.5047], ["O", "1a", 0.1952, 0.7824, 0.3181], ["O", "1a", 0.2076, 0.9059, 0.8007], ["O", "1a", 0.5027, 0.5937, 0.8123], ["O", "1a", 0.5336, 0.3939, 0.3219], ["O", "1a", 0.8919, 0.2952, 0.7992], ["O", "1a", 0.9308, 0.1309, 0.3229]], "relaxed_in": "r²SCAN+U (U = 2.5 eV on Fe)", "starting_structure": "a calculated one from the Alexandria database"}, "values": {"electron_mass_mₑ": 8.0, "electron_masses_by_direction_mₑ": {"at 21° from a": 5.8, "at 11° from b": 6.8, "at 8° from the normal to the ab plane": 18}, "electron_density_of_states_mass_mₑ": 8.8, "effective_density_of_conduction_states_at_300_K_per_cm3": 6.6e+20, "conduction_bottom_at": "zone-boundary point k = (0.5, 0, 0)", "distance_to_the_next_conduction_band_of_its_spin_eV": 0.01, "distance_to_the_conduction_bottom_of_the_other_spin_eV": 0.84, "hole_mass_mₑ": "over 50", "hole_masses_by_direction_mₑ": {"at 20° from [110]": 25, "at 14° from [101]": "over 50", "at 5° from [1−1−1]": "over 50"}, "hole_density_of_states_mass_mₑ": 22, "effective_density_of_valence_states_at_300_K_per_cm3": 2.6e+21, "valence_top_at": "zone-boundary point k = (0.5, −0.5, 0)", "distance_to_the_next_valence_band_of_its_spin_eV": 1.4, "distance_to_the_valence_top_of_the_other_spin_eV": 1.04}, "ground_state": {"method": "r²SCAN+U", "program": "dft", "energy_above_hull_meV_per_atom": 24, "magnetic_order": "ferrimagnetic"}, "notes_on_the_results": {"notes": ["Holes, whose edge lies at the zone-boundary point k = (0.5, −0.5, 0): 24.7 mₑ at 20° from [110], 78 at 14° from [101] and 230 at 5° from [1−1−1], with a harmonic mean of 52. Their density-of-states mass, that of one band with both spins which would hold as many carriers as all their valleys do, is 21.8 mₑ. At the edge's own wavevector, the next band of its spin lies 1.70 eV lower. Among the states within 0.1 eV of the edge, that vertical distance falls to about 1.40 eV. The other spin's edge lies about 1.04 eV lower.", "HSE06 puts the valence top at zone-boundary point k = (0, 0, 0.5), so the holes' masses may differ from these.", "The remaining notes are on the crystal's structure and ground state.", "The lowest calculated mixture of competing phases rests on the fitted energy of Fe, with which that metal's compounds are usually off by 0.1 eV for each of its atoms, and seldom by over 0.3. Alloys and other metal-rich compounds of Fe are left out in r²SCAN+U, and one of them might lower the mixture."], "on_the_method": {"known_error": "We have no test on magnets or on bands as narrow as its electrons' and holes', whose masses depend strongly on the functional and the U, and whose real carriers often hop as small polarons."}}, "run_times": {"this_property": ["r²SCAN+U single point with band energies, 5 runs (10 atoms, 7×7×7 k-mesh, spin-polarised): from 20 s (bands at 1 k-point) to 42 s (bands at 320 k-points) on 16 vCPUs (AMD EPYC), summing to 2.7 min.", "BoltzTraP2, band interpolation and Boltzmann transport (10 atoms, 4 bands, 528 irreducible k-points): 6 s on 4 vCPUs (Intel Xeon).", "Together these used 44 vCPU-minutes."]}}